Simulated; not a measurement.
{"formula": "C8H10F3N3O4", "space_group": "P1", "property": "spin–orbit splittings at the band edges", "method": {"name": "r²SCAN with spin–orbit coupling", "program": "dft", "known_error": "In our tests on 11 semiconductors with no atom heavier than tellurium, r²SCAN's split-off energies were typically 5% under the measured ones (in Carrier and Wei, arXiv:cond-mat/0403409), while its gaps are usually too narrow, and its spin splittings have had only one test against measurement (Sakano et al., arXiv:1205.3005)."}, "notes": ["The bands, and so the gap, were made self-consistent with spin–orbit coupling, with no atom moved.", "Coordinates of k are in the reciprocal axes of the conventional cell.", "The remaining notes are on the crystal's structure and ground state.", "In a crystal of molecules, the gap in r²SCAN+rVV10 was typically 35 to 45% narrower than by G₀W₀ in our tests."], "caution": "The crystal's structure or ground state is in some doubt; see the notes after the results.", "structure": {"cell": {"a": 4.995, "b": 8.628, "c": 12.435, "alpha": 96.27, "beta": 102.27, "gamma": 101.14}, "sites": [["C", "1a", 0, 0, 0], ["C", "1a", 0.0533, 0.0788, 0.3474], ["C", "1a", 0.0097, 0.8122, 0.1085], ["C", "1a", 0.1041, 0.1471, 0.9558], ["C", "1a", 0.2358, 0.2936, 0.0464], ["C", "1a", 0.3667, 0.4331, 0.9951], ["C", "1a", 0.5241, 0.9465, 0.6792], ["C", "1a", 0.6001, 0.4511, 0.6744], ["C", "1a", 0.7432, 0.0493, 0.6281], ["C", "1a", 0.7609, 0.4728, 0.4901], ["C", "1a", 0.7688, 0.5158, 0.6099], ["C", "1a", 0.7565, 0.0289, 0.267], ["C", "1a", 0.7886, 0.6146, 0.4263], ["C", "1a", 0.741, 0.899, 0.9741], ["C", "1a", 0.8116, 0.5579, 0.3071], ["C", "1a", 0.9417, 0.6371, 0.7837], ["H", "1a", 0.0778, 0.7128, 0.8571], ["H", "1a", 0.1514, 0.7053, 0.6602], ["H", "1a", 0.1104, 0.433, 0.1691], ["H", "1a", 0.0839, 0.7415, 0.17], ["H", "1a", 0.2626, 0.1294, 0.9097], ["H", "1a", 0.3688, 0.9964, 0.125], ["H", "1a", 0.403, 0.2685, 0.1097], ["H", "1a", 0.3565, 0.6147, 0.3778], ["H", "1a", 0.4169, 0.3541, 0.6533], ["H", "1a", 0.5278, 0.7328, 0.5012], ["H", "1a", 0.5663, 0.3849, 0.4502], ["H", "1a", 0.5762, 0.7878, 0.3793], ["H", "1a", 0.5554, 0.9016, 0.9123], ["H", "1a", 0.5829, 0.6925, 0.0393], ["H", "1a", 0.6479, 0.4949, 0.8534], ["H", "1a", 0.9335, 0.4151, 0.482], ["H", "1a", 0.8689, 0.3745, 0.0479], ["H", "1a", 0.979, 0.7046, 0.4681], ["H", "1a", 0.9283, 0.2468, 0.1379], ["H", "1a", 0.9268, 0.1706, 0.8964], ["O", "1a", 0.045, 0.5238, 0.302], ["O", "1a", 0.2662, 0.5547, 0.9947], ["O", "1a", 0.4232, 0.8069, 0.6249], ["O", "1a", 0.4673, 1.0106, 0.7621], ["O", "1a", 0.5727, 0.412, 0.9552], ["O", "1a", 0.5915, 0.9154, 0.2869], ["O", "1a", 0.6079, 0.5481, 0.228], ["O", "1a", 0.7086, 0.1081, 0.189], ["N", "1a", 0.0253, 0.3399, 0.1032], ["N", "1a", 0.1628, 0.942, 0.0836], ["N", "1a", 0.5479, 0.6916, 0.4225], ["N", "1a", 0.7127, 0.5281, 0.7819], ["N", "1a", 0.7532, 0.7847, 0.0424], ["N", "1a", 0.9803, 0.6325, 0.6809], ["F", "1a", 0.1368, 0.9504, 0.3821], ["F", "1a", 0.2477, 0.1556, 0.3002], ["F", "1a", 0.6074, 0.1135, 0.5443], ["F", "1a", 0.92, 0.1703, 0.7011], ["F", "1a", 0.901, 0.9609, 0.5846], ["F", "1a", 1.0531, 0.1788, 0.4386]], "relaxed_in": "r²SCAN+rVV10", "starting_structure": "a measured one from the Crystallography Open Database"}, "values": {"r²SCAN_gap_without_the_coupling_eV": 4.43, "r²SCAN_gap_with_the_coupling_eV": 4.43, "valence_top_at": "zone-boundary point k = (0, 0.5, −0.5)", "conduction_bottom_at": "zone-boundary point k = (0, 0, 0.5)", "valence_spin_splitting_meV": 0, "valence_spin_splitting_coefficient_α_eV_Å": "under 0.05", "conduction_spin_splitting_meV": 0, "conduction_spin_splitting_coefficient_α_eV_Å": "under 0.05"}, "ground_state": {"method": "r²SCAN+rVV10", "program": "dft", "energy_above_hull_meV_per_atom": 197, "magnetic_order": "none"}, "notes_on_the_results": {"notes": ["Without the coupling, neither edge is a threefold level that lies clear of the other bands, so no split-off energy is given.", "Spins at the valence edge: the band's two branches lie within 1 meV of each other. Near the zone-boundary point k = (0, 0.5, −0.5) they have no splitting that is linear in k, or one with a coefficient under 0.05 eV Å. The fit gives about 0.007, which is too small to be resolved here.", "Spins at the conduction edge: the band's two branches lie within 1 meV of each other. Near the zone-boundary point k = (0, 0, 0.5) they have no splitting that is linear in k, or one with a coefficient under 0.05 eV Å.", "The remaining notes are on the crystal's structure and ground state.", "The crystal's relaxation moved far from the starting structure.", "Its volume ends 6% smaller than in the measured structure from which it began. The calculation leaves out thermal and zero-point expansion."]}, "run_times": {"this_property": ["r²SCAN single point, 2 runs (56 atoms): 12 s (24 k-points) and 34 s (96 k-points) on 16 vCPUs (AMD EPYC).", "r²SCAN single point with band energies, 2 runs (56 atoms, 24 k-points): 24 s (bands at 37 k-points) and 50 s (bands at 88 k-points) on 16 vCPUs (AMD EPYC).", "r²SCAN+SOC single point with band energies (56 atoms, 24 k-points, with a search for the band edges over many further k-points): 2.4 min on 16 vCPUs (AMD EPYC).", "Together these used 71 vCPU-minutes."]}}